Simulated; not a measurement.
{"formula": "Ca2CrNbO6", "space_group": "I4/m", "property": "effective masses", "method": {"name": "r²SCAN+U without spin–orbit coupling or phonons, as the bare bands' conductivity masses, averaged over each edge's carriers at 300 K", "program": "The DFT code and BoltzTraP2 26.3.1"}, "notes": ["A carrier's mass is the harmonic mean over directions.", "The distance to the next band is the least at one k-point, among the states within 0.1 eV of the edge.", "The moments are held in their order, which a real crystal may have lost at 300 K. Another order, even of nearly the same energy, can halve or double a heavy mass.", "Values are capped at 50 mₑ. A heavier mass is only rough, and the interpolation's noise can make it far too light.", "These masses can depend strongly on the U, and with the same U two codes differed by a quarter in one of our tests. Real carriers in such a crystal may hop as small polarons, which are left out.", "The remaining notes are on the crystal's structure and ground state.", "In our tests on oxides, the gap in r²SCAN with a U missed measured ones by 0.5 eV on average, and was about as often too wide as too narrow.", "r²SCAN+U can choose the wrong magnetic order, or give one to a crystal that really has none."], "caution": "Some of these results are doubtful; see the notes after them.", "structure": {"cell": {"a": 5.422, "c": 7.849}, "sites": [["Ca", "4d", 0, 0.5, 0.25], ["Cr", "2a", 0, 0, 0], ["Nb", "2b", 0, 0, 0.5], ["O", "4e", 0, 0, 0.2493], ["O", "8h", 0.1882, 0.3115, 0]], "relaxed_in": "r²SCAN+U (U = 1 eV on Cr)", "starting_structure": "a calculated one from the Open Quantum Materials Database"}, "values": {"electron_mass_mₑ": 0.71, "electron_masses_by_direction_mₑ": {"in the ab plane": 0.48, "along c": "over 50"}, "electron_density_of_states_mass_mₑ": 2.0, "effective_density_of_conduction_states_at_300_K_per_cm3": 6.9e+19, "distance_to_the_next_conduction_band_of_its_spin_eV": 0.05, "hole_mass_mₑ": 4.9, "hole_masses_by_direction_mₑ": {"in the ab plane": 3.3, "along c": "over 50"}, "hole_density_of_states_mass_mₑ": 8.2, "effective_density_of_valence_states_at_300_K_per_cm3": 5.8e+20, "distance_to_the_next_valence_band_of_its_spin_eV": 0.27}, "ground_state": {"method": "r²SCAN+U", "program": "dft", "energy_above_hull_meV_per_atom": 27, "magnetic_order": "antiferromagnetic"}, "notes_on_the_results": {"notes": ["Electrons: 0.48 mₑ in the ab plane and 5900 along c, with a harmonic mean of 0.71. Their density-of-states mass, with all bands and valleys, is 1.97 mₑ. At the edge's own wavevector, the next band of its spin lies 0.06 eV higher. Among the states within 0.1 eV of the edge, that vertical distance falls to about 0.05 eV.", "Holes: 3.28 mₑ in the ab plane and 13000 along c, with a harmonic mean of 4.92. Their density-of-states mass, with all bands and valleys, is 8.16 mₑ. At the edge's own wavevector, the next band of its spin lies 0.37 eV lower. Among the states within 0.1 eV of the edge, that vertical distance falls to about 0.27 eV.", "The magnetic cell is twice as large as the crystal's primitive cell. That folds the bands, so the next band can be the same one, brought from another wavevector.", "The remaining notes are on the crystal's structure and ground state.", "The crystal lies 27 meV per atom above another structure of this formula, one from our own calculations in space group P2_1/c."], "on_the_method": {"known_error": "We have no test on magnets or on bands as narrow as its holes', whose masses depend strongly on the functional and the U, and whose real carriers often hop as small polarons."}}, "run_times": {"this_property": ["r²SCAN+U single point with band energies, 7 runs (20 atoms, 200 k-points, spin-polarised): from 12 s (bands at 2 k-points) to 47 s (bands at 249 k-points) on 16 vCPUs (AMD EPYC), summing to 3.6 min.", "BoltzTraP2, band interpolation and Boltzmann transport (20 atoms, 14 bands, 585 irreducible k-points): 21 s on 4 vCPUs (AMD EPYC).", "Together these used 60 vCPU-minutes."]}}